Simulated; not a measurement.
{"formula": "ScInSnBr6", "space_group": "P312", "property": "spin–orbit splittings at the band edges", "method": {"name": "r²SCAN with spin–orbit coupling", "program": "dft", "known_error": "In our tests on 11 semiconductors with no atom heavier than tellurium, r²SCAN's split-off energies were typically 5% under the measured ones (in Carrier and Wei, arXiv:cond-mat/0403409), while its gaps are usually too narrow, and its spin splittings have had only one test against measurement (Sakano et al., arXiv:1205.3005)."}, "notes": ["The bands, and so the gap, were made self-consistent with spin–orbit coupling, with no atom moved.", "Coordinates of k are in the reciprocal axes of the conventional cell.", "The remaining notes are on the crystal's structure and ground state.", "The gap of a halide in r²SCAN+rVV10 is typically 25 to 35% too narrow, by our tests."], "structure": {"cell": {"a": 7.313, "c": 6.682}, "sites": [["Sc", "1a", 0, 0, 0], ["In", "1d", "1/3", "2/3", 0.5], ["Sn", "1e", "2/3", "1/3", 0], ["Br", "6l", 0.3029, 0.0181, 0.234]], "relaxed_in": "r²SCAN+rVV10", "starting_structure": "a calculated one from the Alexandria database"}, "values": {"r²SCAN_gap_without_the_coupling_eV": 2.27, "r²SCAN_gap_with_the_coupling_eV": 2.24, "valence_top_at": "near k = (0, 0, 0.12)", "conduction_bottom_at": "near k = (0.37, −0.17, 0.46)", "valence_spin_splitting_meV": 60, "valence_spin_splitting_coefficient_α_eV_Å": 0.27, "conduction_spin_splitting_meV": 13}, "ground_state": {"method": "r²SCAN+rVV10", "program": "dft", "energy_above_hull_meV_per_atom": 44, "magnetic_order": "none"}, "notes_on_the_results": {"notes": ["Without the coupling, neither edge is a threefold level that lies clear of the other bands, so no split-off energy is given.", "Spins at the valence edge: the band's two branches lie 60 meV apart. The edge lies 0.118 Å⁻¹ from Γ, where time reversal makes them meet, and 17 meV higher than the band there. Near Γ they part by 2αk, with a linear coefficient α of 0.27 eV Å along [0 0 1] and 0.21 across it. The spins point towards the point or away from it, in a radial pattern, one way where k lies along [0 0 1] and the other way where it lies across that. Their component along any one axis makes up at most 45% of their squared length, with each direction of k weighted by its splitting squared. Rashba's pattern makes up 0% of the spins' squared length, with the same weights.", "Spins at the conduction edge: the band's two branches lie 13 meV apart. The edge is a valley away from the k-points at which time reversal makes them meet, so it has no linear coefficient. Of such points the band comes nearest to the edge at L, 47 meV higher, near which its branches part by 2αk, with α of 0.09 eV Å along [0 3 2], under 0.05 roughly along [0 1 −2], and next to nothing at right angles to both."]}, "run_times": {"this_property": ["r²SCAN single point, 2 runs (9 atoms): 10 s (150 k-points) and 11 s (4×4×4 k-mesh) on 4 vCPUs (Intel Xeon).", "r²SCAN single point with band energies, 3 runs (9 atoms, 4×4×4 k-mesh): from 8 s (bands at 12 k-points) to 16 s (bands at 35 k-points) on 4 vCPUs, summing to 38 s.", "r²SCAN+SOC single point with band energies (9 atoms, 4×4×4 k-mesh, with a search for the band edges over many further k-points): 16 s on 16 vCPUs (AMD EPYC).", "Together these used 8.2 vCPU-minutes."]}}